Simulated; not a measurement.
{"fragment": "CHNH2", "formula": "CH3N", "face": "Mo(110)", "about": "Part of a network of reactions for the thermal atomic layer deposition of Mo on itself. The slab was cut from the crystal at rev-vdW-DF2's lattice (a = 3.149 Å), and is 6.7 Å thick, with its lowest 50% of atoms held. In rev-vdW-DF2's tests of this slab with Cl, CO and an adatom, a finer k-mesh than the energies' moved an energy of adsorption by up to 0.03 eV (1.5%), a wider cell (where the site was the same) by 0.02 eV (0.8%), and more held layers by 0.02 eV (0.9%), where the percentages are of those energies' mean size. ", "method": "Plane-wave PAW DFT. rev-vdW-DF2 made the structures and vibrations, from starts that learned potentials proposed, and r²SCAN+rVV10, optB88-vdW and RPBE are single points on those structures. optB88-vdW is close kin to rev-vdW-DF2, so their agreement shows little, and RPBE has no dispersion, so it binds large fragments too weakly. A star marks what is adsorbed. Each fragment is alone in its cell on a clean face, where a film that grows is crowded and rough. Energies are electronic, with no zero-point energy unless they say so. The slab is Mo64, with its lowest 32 atoms held, in a cell of 1.12 nm² by 22.5 Å, with a dipole correction. Its k-mesh is 2×2 shifted for structures and 3×3 for energies, which are extrapolated from a Gaussian smearing of 0.2 eV. Each energy had a search for lower electronic states. rev-vdW-DF2's also tested for a magnet, and the other methods have spin only where it found one. Free molecules and solids were relaxed in rev-vdW-DF2 too, in cells and meshes of their own, and each method has one cutoff for them and the slab. Atoms count as bonded within 1.22 times the sum of their covalent radii plus 0.1 Å, and hollows of different stacking aren't told apart. Wavenumbers are with the slab held still, so by the reduced mass the stretch of a bond to one of its atoms is too low, by up to about half where that atom is much the lighter.", "search": "The learned potential PET-MAD relaxed 40 starts, which were made by docking it at random sites. It then tried 16 changes to the lowest. Another learned potential relaxed 96 more starts. DFT relaxed 3 of the proposed structures.", "known_errors": ["Against 9 binding energies of H, O and small molecules on Ru, Rh and Ir, derived from measurements, the mean absolute error was 0.33 eV (29% of the mean size) in rev-vdW-DF2, 0.49 (43%) in r²SCAN+rVV10, 0.33 (29%) in optB88-vdW and 0.29 (25%) in RPBE. In rev-vdW-DF2, all of them were too strong. RPBE's error is mostly that of NH₃ and two alkanes, which it binds too weakly or not at all. In rev-vdW-DF2, 7 differences between them of over 0.2 eV (0.61 on average) were 25% off, and 100% had the right sign. So rev-vdW-DF2 missed our pass mark (0.2 eV and 25%, with differences under 50% off and 85% right in sign). Trends between faces are barely tested. No measured case had a halogen, a precursor or a large ligand, or was on Mo or a compound.", "A random 75 early fragments were searched again, about three times as hard and from another seed. In rev-vdW-DF2 that found a state over 0.1 eV lower (3% of a mean formation energy) in 6 of them, by at most 0.8 eV. The larger ones among them had had about 50 to 65 starts on PET-MAD, where later ones have 112."], "formation_energy_eV": {"reaction": "CH4(g) + NH3(g) → CHNH2* + 2 H2(g)", "rev-vdW-DF2": 0.26, "r²SCAN+rVV10": 0.32, "optB88-vdW": 0.32, "RPBE": 1.14, "range": "0.88 eV, 173% of their mean size (0.06 eV without RPBE)", "signs": "agree"}, "in_rev-vdW-DF2": {"bonded": "C to 3 Mo; H to 1 Mo; N to 1 Mo", "bonds_to_the_slab_Å": {"C1–Mo(s)": [2.13, 2.21, 2.28], "H2–Mo(s)": [2.03], "N3–Mo(s)": [2.24]}, "own_bonds_Å": {"C1–H2": 1.16, "C1–N3": 1.44, "N3–H4": 1.02, "N3–H5": 1.03}, "bader_charge_e": -0.66, "bader_charges_e": {"C1": -0.34, "H2": -0.03, "N3": -1.07, "H4": 0.4, "H5": 0.38}, "work_function_eV": {"clean": 4.84, "with_it": 4.2}, "d_band_centre_of_the_bonded_atoms_when_clean_eV": -0.21, "largest_move_of_a_slab_atom_Å": 0.13, "wavenumbers_cm-1": "154 233 314 364 462 589 609 792 1058 1087 1315 1548 2366 3323 3429", "poses_and_their_eV_above_it_on_the_structures_mesh": [["C to 3 Mo; H to 1 Mo; N to 1 Mo", 0.0], ["C to 3 Mo; H to 1 Mo; N to 1 Mo", 0.03], ["C to 3 Mo; H to 1 Mo; N to 1 Mo", 0.09]], "structure_Å": "C1 0.00 0.00 1.49; H2 -0.21 -1.02 1.99; N3 0.99 0.71 2.26; H4 0.66 1.57 2.71; H5 1.61 0.16 2.86; Mo(s) -1.27 0.95 0.06; Mo(s) -0.20 -1.68 0.06; Mo(s) 1.60 0.85 0.11"}, "run_times": ["a search for a fragment's poses with the learned potential PET-MAD (69 atoms): 70 s on 16 vCPUs (AMD EPYC).", "relaxations with a learned potential, and not DFT (69 atoms): 14 s on one shared H100.", "rev-vdW-DF2 relaxation of a slab, 4 runs (64 to 69 atoms): 29 to 68 s each on 16 vCPUs (AMD EPYC).", "rev-vdW-DF2 single point on a slab, with a search for lower electronic states, 3 runs (64 to 69 atoms): 19 to 242 s each on 16 vCPUs (AMD EPYC).", "r²SCAN+rVV10 single point on a slab, with a search for lower electronic states, 2 runs (64 to 69 atoms): 123 to 124 s each on 16 vCPUs (AMD EPYC).", "optB88-vdW single point on a slab, with a search for lower electronic states, 2 runs (64 to 69 atoms): 37 to 61 s each on 16 vCPUs (AMD EPYC).", "RPBE single point on a slab, with a search for lower electronic states, 2 runs (64 to 69 atoms): 32 to 34 s each on 16 vCPUs (AMD EPYC).", "rev-vdW-DF2 force constants of an adsorbate by finite differences in the DFT code (69 atoms): 302 s on 16 vCPUs (AMD EPYC)."]}